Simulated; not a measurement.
{"material": "amorphous Nb₀.₉Ga₀.₁O₂.₄ on InGaAs₂", "family": "amorphous insulators on silicon, germanium and other cubic channels", "design": {"channel": "InGaAs2", "host": "Nb", "guest": "Ga", "share": 0.1, "nitrogen": 0}, "what": "one periodic stack of amorphous Nb₀.₉Ga₀.₁O₂.₄ and InGaAs₂(001), with two interfaces", "formula": "Ga28In24Nb36As40O108", "method": "A stack is periodic, with two abrupt interfaces on InGaAs₂(001), and has no native oxide, interlayer, hydrogen or fixed charge. Both of the channel's faces end in Ga and In. The insulator has just enough extra anions to take the electrons of the faces' cut bonds. The channel is an unstrained, ordered cell of eight atoms, and not a random alloy. The insulator was melted and quenched between the faces by the learned potential PET-MAD, with every mass set to 25 u, under restraints that keep the channel whole, its back bonds free of anions, the anions apart and the film unpolarised. Then r²SCAN relaxed it for up to about eight steps at one k-point, with the channel's inner planes held, and lined up the two sides by the potentials at their atoms. The insulator's edges are medians over 6 cells of the glass alone, which PET-MAD quenched and r²SCAN relaxed. They are from PBE0 with 1/ε∞ of exact exchange, in one snapshot of PET-MAD's zero-point and 300 K vibrations. The channel's edges are HSE06's at r²SCAN's lattice, with the valence edge raised as spin–orbit coupling raises r²SCAN's. The code is our DFT code, but for the channel's lattice and spin–orbit shift and the glass's ε∞, which are VASP's.", "check_against_measurements": {"summary": "This method failed its check, against internal photoemission from one group on 12 channels and photoemission from seven groups on silicon. Between channels, a change in the insulator's conduction edge over the channel's valence edge was 0.68 eV off (root mean square), where 0.5 was allowed and predicting no change gives 0.70. A change of insulator was 0.69 eV off for electrons, against 0.64, and 0.87 for holes, against 0.92. Without silica, both were about twice as far off as predicting no change. Against internal photoemission, the conduction edges of insulators other than silica lay 0.5 eV too low on silicon, on average, and 0.5 eV too high on germanium. Barriers for holes were 0.7 eV too high on average, and Al₂O₃'s and HfO₂'s on silicon 0.9 to 2.3 eV too high. Nine of the alloy channels weren't compared, SiGe among them. The channel's gap, which the barrier for electrons subtracts, is unchecked, as are the density, the permittivity and the bonds.", "properties": {}}, "caveats": ["The potential feels no long-range field, and it sets where the ions near the interface end up, and so the interface's dipole. Melting eight pairs again in r²SCAN moved their mean barriers by up to 0.7 eV, and the standard errors leave that out.", "A stack has a gap if r²SCAN gives it over 0.3 eV at its one k-point. The others are averaged in, and the mean is unsound if they are the majority.", "By our own rule, a cell is partly crystallised if its cations' strongest Bragg peak is over half a perfect crystal's. Glassy ones have 0.15 to 0.4 of it, and some lie between.", "The hybrid's gaps of these glasses can miss those of real films by about 2 eV either way. Silica's is 9.9 eV against a measured 8.9 (Afanas'ev and Stesmans, 2000)."], "this_stack": {"electron_barrier_ev": 2.135, "hole_barrier_ev": 2.753, "r2scan_gap_at_one_k_point_ev": 1.511}, "mean_of_all_stacks": {"electron_barrier_ev": 1.681, "hole_barrier_ev": 3.207, "percent_with_a_gap": 100.0}, "partly_crystallised": false, "strongest_bragg_peak_of_the_cations": 0.258, "mean_atom_of_the_channel_faces": {"bonds_to_insulator_anions": 2.062, "bonds_to_insulator_cations": 0.125, "bonds_along_the_face": 0.0, "share_with_under_four_bonds": 0.062}, "largest_force_left_ev_angstrom": 0.348, "quench_ps": 14.1, "structure_from_learned_potential": {"lattice_angstrom": [[11.782, 0.0, 0.0], [0.0, 11.782, 0.0], [0.0, 0.0, 36.527]], "sites_fractional": [["Ga", 0.9887, 0.9929, 0.4005], ["In", 0.2743, 0.2659, 0.4012], ["Ga", 0.9778, 0.4889, 0.3965], ["In", 0.2623, 0.7662, 0.3955], ["Ga", 0.5249, 0.0338, 0.405], ["In", 0.7592, 0.2632, 0.3963], ["Ga", 0.4697, 0.4766, 0.405], ["In", 0.7625, 0.7937, 0.4101], ["As", 0.1149, 0.37, 0.3625], ["As", 0.3996, 0.1339, 0.3612], ["As", 0.1081, 0.8756, 0.3603], ["As", 0.3862, 0.6224, 0.3622], ["As", 0.6081, 0.3817, 0.3625], ["As", 0.8934, 0.1297, 0.3595], ["As", 0.6128, 0.8805, 0.3657], ["As", 0.8817, 0.6459, 0.3657], ["Ga", 0.0052, 0.2529, 0.3202], ["In", 0.2556, 0.0063, 0.3234], ["Ga", 0.9979, 0.7481, 0.3208], ["In", 0.2466, 0.499, 0.3224], ["Ga", 0.5067, 0.2547, 0.3205], ["In", 0.7505, 0.0003, 0.3229], ["Ga", 0.5019, 0.752, 0.3227], ["In", 0.7523, 0.5081, 0.3246], ["As", 0.1151, 0.125, 0.2822], ["As", 0.385, 0.375, 0.2822], ["As", 0.1151, 0.625, 0.2822], ["As", 0.385, 0.875, 0.2822], ["As", 0.6151, 0.125, 0.2822], ["As", 0.885, 0.375, 0.2822], ["As", 0.6151, 0.625, 0.2822], ["As", 0.885, 0.875, 0.2822], ["Ga", 0.0, 0.0, 0.2419], ["In", 0.25, 0.25, 0.2419], ["Ga", 0.0, 0.5, 0.2419], ["In", 0.25, 0.75, 0.2419], ["Ga", 0.5, 0.0, 0.2419], ["In", 0.75, 0.25, 0.2419], ["Ga", 0.5, 0.5, 0.2419], ["In", 0.75, 0.75, 0.2419], ["As", 0.1151, 0.375, 0.2016], ["As", 0.385, 0.125, 0.2016], ["As", 0.1151, 0.875, 0.2016], ["As", 0.385, 0.625, 0.2016], ["As", 0.6151, 0.375, 0.2016], ["As", 0.885, 0.125, 0.2016], ["As", 0.6151, 0.875, 0.2016], ["As", 0.885, 0.625, 0.2016], ["Ga", 0.0, 0.25, 0.1613], ["In", 0.25, 0.0, 0.1613], ["Ga", 0.0, 0.75, 0.1613], ["In", 0.25, 0.5, 0.1613], ["Ga", 0.5, 0.25, 0.1613], ["In", 0.75, 0.0, 0.1613], ["Ga", 0.5, 0.75, 0.1613], ["In", 0.75, 0.5, 0.1613], ["As", 0.1151, 0.125, 0.121], ["As", 0.385, 0.375, 0.121], ["As", 0.1151, 0.625, 0.121], ["As", 0.385, 0.875, 0.121], ["As", 0.6151, 0.125, 0.121], ["As", 0.885, 0.375, 0.121], ["As", 0.6151, 0.625, 0.121], ["As", 0.885, 0.875, 0.121], ["Ga", 0.0042, 0.9971, 0.0815], ["In", 0.2503, 0.2493, 0.0816], ["Ga", 0.9956, 0.5068, 0.0809], ["In", 0.2475, 0.7513, 0.0784], ["Ga", 0.4956, 0.0021, 0.0805], ["In", 0.7372, 0.264, 0.0814], ["Ga", 0.4991, 0.5041, 0.0802], ["In", 0.7453, 0.7526, 0.0802], ["As", 0.1258, 0.3884, 0.0432], ["As", 0.3767, 0.1234, 0.0384], ["As", 0.1131, 0.8774, 0.0366], ["As", 0.3881, 0.6275, 0.0388], ["As", 0.6132, 0.39, 0.0378], ["As", 0.881, 0.1318, 0.049], ["As", 0.6052, 0.8776, 0.0405], ["As", 0.8721, 0.6204, 0.0402], ["Ga", 0.0159, 0.2418, 0.0144], ["In", 0.2329, 0.0191, 0.9934], ["Ga", 0.9613, 0.771, 0.0037], ["In", 0.2757, 0.4841, 0.9983], ["Ga", 0.4801, 0.269, 0.0032], ["In", 0.7557, 0.0014, 0.0095], ["Ga", 0.5158, 0.735, 0.9965], ["In", 0.7291, 0.5264, 0.9903], ["O", 0.5138, 0.4896, 0.629], ["Nb", 0.4472, 0.3927, 0.9194], ["O", 0.6688, 0.4597, 0.4873], ["Nb", 0.7042, 0.8437, 0.7984], ["O", 0.271, 0.8637, 0.4397], ["O", 0.2481, 0.1125, 0.4282], ["O", 0.3276, 0.7996, 0.8078], ["O", 0.3261, 0.7187, 0.8795], ["O", 0.7683, 0.5298, 0.5768], ["O", 0.0718, 0.4788, 0.7471], ["O", 0.3592, 0.6533, 0.7369], ["Nb", 0.0691, 0.1613, 0.8345], ["Nb", 0.8691, 0.6524, 0.8155], ["O", 0.8239, 0.8127, 0.8308], ["O", 0.3677, 0.3152, 0.5947], ["O", 0.4345, 0.6106, 0.8076], ["O", 0.2329, 0.4765, 0.8784], ["O", 0.9234, 0.2137, 0.9105], ["O", 0.8028, 0.3872, 0.8902], ["O", 0.1897, 0.2255, 0.6387], ["Nb", 0.6817, 0.9261, 0.5834], ["Nb", 0.3885, 0.5095, 0.7667], ["Nb", 0.4081, 0.7044, 0.6001], ["Nb", 0.9568, 0.6404, 0.9177], ["O", 0.619, 0.9171, 0.5373], ["O", 0.6191, 0.648, 0.9752], ["O", 0.3241, 0.8327, 0.5796], ["O", 0.2585, 0.4537, 0.7876], ["Nb", 0.5503, 0.5001, 0.8328], ["Nb", 0.8342, 0.9224, 0.9306], ["O", 1.0, 0.6859, 0.79], ["O", 0.6784, 0.9258, 0.4638], ["Nb", 0.1142, 0.1877, 0.5261], ["O", 0.2287, 0.1025, 0.5009], ["O", 0.1507, 0.0661, 0.8049], ["O", 0.7734, 0.2621, 0.8262], ["Nb", 0.5041, 0.9183, 0.9253], ["Nb", 0.2459, 0.6036, 0.9071], ["O", 0.6569, 0.9257, 0.9374], ["O", 0.4157, 0.043, 0.917], ["O", 0.9211, 0.1029, 0.8335], ["O", 0.365, 0.3883, 0.425], ["O", 0.6742, 0.1702, 0.8929], ["O", 0.6841, 0.929, 0.7521], ["O", 0.3665, 0.6833, 0.6517], ["O", 0.5197, 0.7542, 0.4822], ["O", 0.3887, 0.3635, 0.9739], ["Nb", 0.5403, 0.9831, 0.7377], ["O", 0.4884, 0.4034, 0.8657], ["Nb", 0.1542, 0.3484, 0.7614], ["O", 0.7737, 0.7985, 0.5869], ["O", 0.6623, 0.6381, 0.5266], ["Nb", 0.0486, 0.1439, 0.9365], ["O", 0.5771, 0.4063, 0.5539], ["O", 0.1054, 0.0884, 0.8809], ["O", 0.2118, 0.0557, 0.9373], ["O", 0.862, 0.7757, 0.9136], ["Ga", 0.1262, 0.3646, 0.8823], ["O", 0.995, 0.2916, 0.9671], ["O", 0.6953, 0.0137, 0.8213], ["Nb", 0.3067, 0.8167, 0.7588], ["Nb", 0.0534, 0.6439, 0.7401], ["O", 0.7782, 0.0467, 0.5807], ["O", 0.288, 0.2325, 0.7758], ["O", 0.3381, 0.0776, 0.8461], ["O", 0.9762, 0.1286, 0.5398], ["O", 0.5481, 0.6382, 0.8624], ["O", 0.063, 0.2744, 0.4845], ["O", 0.7505, 0.68, 0.452], ["O", 0.999, 0.3345, 0.8508], ["O", 0.557, 0.8212, 0.811], ["O", 0.857, 0.2051, 0.4489], ["Nb", 0.9433, 0.3641, 0.4644], ["O", 0.8536, 0.9484, 0.4242], ["Nb", 0.6859, 0.2125, 0.9425], ["O", 0.7784, 0.2929, 0.5517], ["O", 0.1004, 0.6733, 0.8969], ["O", 0.7586, 0.0931, 0.5041], ["O", 0.8528, 0.5327, 0.947], ["O", 0.1747, 0.2878, 0.7136], ["Nb", 0.5364, 0.9046, 0.489], ["O", 0.034, 0.4791, 0.4444], ["O", 0.0244, 0.4641, 0.9131], ["O", 0.7027, 0.4914, 0.8337], ["Nb", 0.2798, 0.9471, 0.5453], ["O", 0.9765, 0.994, 0.9362], ["O", 0.5906, 0.3652, 0.9332], ["O", 0.4151, 0.9703, 0.5205], ["O", 0.5845, 0.9823, 0.6215], ["O", 0.4736, 0.0709, 0.774], ["O", 0.2027, 0.0691, 0.569], ["O", 0.0586, 0.9992, 0.4458], ["O", 0.191, 0.8908, 0.5097], ["Nb", 0.7287, 0.4354, 0.5374], ["O", 0.4398, 0.8277, 0.9623], ["O", 0.7778, 0.0901, 0.9594], ["O", 0.5643, 0.1745, 0.9723], ["Nb", 0.4439, 0.746, 0.8458], ["Nb", 0.8995, 0.3747, 0.9313], ["Ga", 0.825, 0.1479, 0.5465], ["Nb", 0.8476, 0.3923, 0.8395], ["O", 0.1656, 0.6201, 0.6959], ["O", 0.1704, 0.2825, 0.5598], ["O", 0.5132, 0.4285, 0.7844], ["O", 0.5347, 0.571, 0.4375], ["O", 0.3795, 0.0907, 0.6138], ["O", 0.2816, 0.9738, 0.7584], ["O", 0.6541, 0.12, 0.423], ["O", 0.5642, 0.7323, 0.594], ["O", 0.5028, 0.8599, 0.8783], ["Nb", 0.3082, 0.5802, 0.6866], ["O", 0.0887, 0.1233, 0.99], ["O", 0.5829, 0.2345, 0.622], ["O", 0.3648, 0.4488, 0.7179], ["O", 0.8862, 0.4921, 0.8006], ["O", 0.5409, 0.0539, 0.6923], ["O", 0.4519, 0.8568, 0.7319], ["Nb", 0.5031, 0.1125, 0.6421], ["O", 0.7751, 0.331, 0.9655], ["O", 0.4056, 0.5422, 0.922], ["O", 0.3709, 0.5919, 0.5732], ["O", 0.8946, 0.6049, 0.8643], ["O", 0.4692, 0.9851, 0.4489], ["O", 0.0057, 0.6975, 0.9622], ["Nb", 0.631, 0.6132, 0.4759], ["Ga", 0.6965, 0.6684, 0.5745], ["Nb", 0.5111, 0.3716, 0.6001], ["O", 0.4062, 0.2259, 0.6727], ["O", 0.877, 0.4287, 0.5033], ["Nb", 0.2709, 0.3038, 0.6725], ["O", 0.2723, 0.4549, 0.6549], ["Nb", 0.276, 0.1359, 0.8934], ["O", 0.2027, 0.2517, 0.8523], ["Nb", 0.7714, 0.0644, 0.4555], ["Nb", 0.7684, 0.108, 0.8517], ["O", 0.0554, 0.2635, 0.7861], ["O", 0.7387, 0.6928, 0.7829], ["Nb", 0.2091, 0.9975, 0.4591], ["O", 0.8601, 0.397, 0.416], ["Ga", 0.2619, 0.197, 0.5948], ["O", 0.9381, 0.6756, 0.7142], ["O", 0.1615, 0.2565, 0.9195], ["O", 0.3724, 0.2559, 0.9048], ["Nb", 0.3137, 0.0932, 0.7944], ["O", 0.81, 0.9933, 0.8861], ["O", 0.1619, 0.7739, 0.7462], ["O", 0.8515, 0.8703, 0.985], ["O", 0.2149, 0.5783, 0.9559]]}, "structure_after_r2scan": {"lattice_angstrom": [[11.782, 0.0, 0.0], [0.0, 11.782, 0.0], [0.0, 0.0, 36.527]], "sites_fractional": [["Ga", 0.991, 0.9878, 0.3993], ["In", 0.2715, 0.264, 0.402], ["Ga", 0.9695, 0.4831, 0.3997], ["In", 0.2603, 0.7575, 0.3944], ["Ga", 0.5275, 0.0335, 0.407], ["In", 0.7583, 0.2548, 0.3937], ["Ga", 0.4702, 0.472, 0.4056], ["In", 0.7584, 0.793, 0.415], ["As", 0.1106, 0.3688, 0.3641], ["As", 0.3992, 0.1312, 0.3624], ["As", 0.1073, 0.8682, 0.3592], ["As", 0.3902, 0.6182, 0.3623], ["As", 0.6066, 0.3776, 0.3625], ["As", 0.8949, 0.1244, 0.3581], ["As", 0.6117, 0.8767, 0.368], ["As", 0.8775, 0.6428, 0.368], ["Ga", 0.005, 0.2529, 0.3203], ["In", 0.2551, 0.0044, 0.3238], ["Ga", 0.9925, 0.7419, 0.321], ["In", 0.2452, 0.4969, 0.3233], ["Ga", 0.5041, 0.2521, 0.3206], ["In", 0.7465, 0.9953, 0.3234], ["Ga", 0.5019, 0.7519, 0.323], ["In", 0.7513, 0.5067, 0.325], ["As", 0.1151, 0.125, 0.2822], ["As", 0.385, 0.375, 0.2822], ["As", 0.1151, 0.625, 0.2822], ["As", 0.385, 0.875, 0.2822], ["As", 0.6151, 0.125, 0.2822], ["As", 0.885, 0.375, 0.2822], ["As", 0.6151, 0.625, 0.2822], ["As", 0.885, 0.875, 0.2822], ["Ga", 0.0, 0.0, 0.2419], ["In", 0.25, 0.25, 0.2419], ["Ga", 0.0, 0.5, 0.2419], ["In", 0.25, 0.75, 0.2419], ["Ga", 0.5, 0.0, 0.2419], ["In", 0.75, 0.25, 0.2419], ["Ga", 0.5, 0.5, 0.2419], ["In", 0.75, 0.75, 0.2419], ["As", 0.1151, 0.375, 0.2016], ["As", 0.385, 0.125, 0.2016], ["As", 0.1151, 0.875, 0.2016], ["As", 0.385, 0.625, 0.2016], ["As", 0.6151, 0.375, 0.2016], ["As", 0.885, 0.125, 0.2016], ["As", 0.6151, 0.875, 0.2016], ["As", 0.885, 0.625, 0.2016], ["Ga", 0.0, 0.25, 0.1613], ["In", 0.25, 0.0, 0.1613], ["Ga", 0.0, 0.75, 0.1613], ["In", 0.25, 0.5, 0.1613], ["Ga", 0.5, 0.25, 0.1613], ["In", 0.75, 0.0, 0.1613], ["Ga", 0.5, 0.75, 0.1613], ["In", 0.75, 0.5, 0.1613], ["As", 0.1151, 0.125, 0.121], ["As", 0.385, 0.375, 0.121], ["As", 0.1151, 0.625, 0.121], ["As", 0.385, 0.875, 0.121], ["As", 0.6151, 0.125, 0.121], ["As", 0.885, 0.375, 0.121], ["As", 0.6151, 0.625, 0.121], ["As", 0.885, 0.875, 0.121], ["Ga", 0.0051, 0.9959, 0.0813], ["In", 0.2519, 0.2476, 0.0813], ["Ga", 0.997, 0.5047, 0.0807], ["In", 0.2492, 0.7489, 0.0784], ["Ga", 0.4971, 0.0003, 0.0805], ["In", 0.7402, 0.2607, 0.0811], ["Ga", 0.5004, 0.5019, 0.0801], ["In", 0.7478, 0.7493, 0.0799], ["As", 0.1263, 0.3853, 0.0424], ["As", 0.3779, 0.1184, 0.0385], ["As", 0.1126, 0.8721, 0.0369], ["As", 0.3885, 0.6228, 0.0387], ["As", 0.6132, 0.3846, 0.0377], ["As", 0.8819, 0.1275, 0.0479], ["As", 0.6048, 0.8728, 0.0407], ["As", 0.8704, 0.6122, 0.0397], ["Ga", 0.0202, 0.2349, 0.0141], ["In", 0.2365, 0.0086, 0.9941], ["Ga", 0.9621, 0.7627, 0.0041], ["In", 0.2809, 0.4746, 0.9981], ["Ga", 0.4829, 0.2607, 0.003], ["In", 0.7552, 0.9955, 0.0094], ["Ga", 0.5194, 0.7276, 0.9972], ["In", 0.7288, 0.5136, 0.9888], ["O", 0.5013, 0.4553, 0.6395], ["Nb", 0.4526, 0.3824, 0.9191], ["O", 0.674, 0.4611, 0.4969], ["Nb", 0.703, 0.8276, 0.7982], ["O", 0.2971, 0.8664, 0.4347], ["O", 0.2593, 0.1139, 0.4321], ["O", 0.3306, 0.7818, 0.8079], ["O", 0.3285, 0.7053, 0.8798], ["O", 0.7621, 0.5194, 0.5727], ["O", 0.0806, 0.457, 0.7506], ["O", 0.3586, 0.6351, 0.7391], ["Nb", 0.0734, 0.1418, 0.8354], ["Nb", 0.8576, 0.6298, 0.8176], ["O", 0.823, 0.795, 0.8303], ["O", 0.3385, 0.2815, 0.611], ["O", 0.4399, 0.5935, 0.8098], ["O", 0.2371, 0.4626, 0.878], ["O", 0.9252, 0.2016, 0.9116], ["O", 0.8066, 0.3748, 0.8898], ["O", 0.1715, 0.1704, 0.6405], ["Nb", 0.6926, 0.9213, 0.5825], ["Nb", 0.4017, 0.4919, 0.7672], ["Nb", 0.3943, 0.6474, 0.5986], ["Nb", 0.9615, 0.6303, 0.9186], ["O", 0.6263, 0.9169, 0.5368], ["O", 0.6238, 0.6424, 0.9756], ["O", 0.311, 0.7604, 0.5722], ["O", 0.275, 0.4269, 0.7872], ["Nb", 0.5648, 0.4925, 0.8334], ["Nb", 0.8373, 0.9115, 0.9315], ["O", 0.9869, 0.6642, 0.7906], ["O", 0.6903, 0.9146, 0.4635], ["Nb", 0.1233, 0.1683, 0.5223], ["O", 0.2368, 0.0732, 0.5035], ["O", 0.1538, 0.0434, 0.8066], ["O", 0.767, 0.2483, 0.8256], ["Nb", 0.509, 0.9074, 0.9263], ["Nb", 0.2477, 0.5903, 0.9068], ["O", 0.6626, 0.9108, 0.9388], ["O", 0.423, 0.0334, 0.9178], ["O", 0.9211, 0.0936, 0.8339], ["O", 0.36, 0.3896, 0.4249], ["O", 0.6755, 0.1597, 0.8927], ["O", 0.6856, 0.9054, 0.7511], ["O", 0.352, 0.6523, 0.6489], ["O", 0.5234, 0.7545, 0.4725], ["O", 0.391, 0.3535, 0.9731], ["Nb", 0.5428, 0.9617, 0.7362], ["O", 0.5064, 0.3933, 0.8659], ["Nb", 0.1645, 0.3244, 0.7616], ["O", 0.7548, 0.7796, 0.5908], ["O", 0.6349, 0.6654, 0.5264], ["Nb", 0.0529, 0.1336, 0.937], ["O", 0.5762, 0.3722, 0.5611], ["O", 0.1092, 0.0736, 0.882], ["O", 0.2183, 0.0464, 0.938], ["O", 0.8679, 0.7665, 0.9145], ["Ga", 0.1311, 0.3506, 0.8813], ["O", 0.002, 0.2837, 0.9666], ["O", 0.697, 0.9975, 0.8209], ["Nb", 0.3047, 0.7943, 0.759], ["Nb", 0.0518, 0.6191, 0.7431], ["O", 0.8094, 0.0219, 0.5797], ["O", 0.2926, 0.2062, 0.7764], ["O", 0.3405, 0.0577, 0.8473], ["O", 0.9836, 0.1061, 0.5316], ["O", 0.5554, 0.6286, 0.8635], ["O", 0.0869, 0.269, 0.4838], ["O", 0.7565, 0.6713, 0.4553], ["O", 0.0018, 0.315, 0.8516], ["O", 0.5549, 0.8108, 0.8116], ["O", 0.8804, 0.1833, 0.4492], ["Nb", 0.9495, 0.3405, 0.4649], ["O", 0.8601, 0.943, 0.4241], ["Nb", 0.6895, 0.2049, 0.9421], ["O", 0.7901, 0.2669, 0.5611], ["O", 0.1048, 0.6624, 0.8973], ["O", 0.754, 0.0946, 0.5036], ["O", 0.8577, 0.5223, 0.9466], ["O", 0.1798, 0.2676, 0.7134], ["Nb", 0.5429, 0.8966, 0.4889], ["O", 0.0238, 0.4713, 0.4475], ["O", 0.0289, 0.4523, 0.9124], ["O", 0.7211, 0.4978, 0.835], ["Nb", 0.2725, 0.8958, 0.5431], ["O", 0.9795, 0.9849, 0.9369], ["O", 0.5952, 0.358, 0.9349], ["O", 0.4124, 0.9262, 0.5223], ["O", 0.5971, 0.9777, 0.6193], ["O", 0.475, 0.0457, 0.7731], ["O", 0.203, 0.0098, 0.571], ["O", 0.0726, 0.9877, 0.4425], ["O", 0.1886, 0.862, 0.5037], ["Nb", 0.7243, 0.3994, 0.5427], ["O", 0.4419, 0.8206, 0.9633], ["O", 0.7783, 0.0806, 0.959], ["O", 0.5693, 0.1668, 0.9727], ["Nb", 0.4469, 0.7323, 0.8465], ["Nb", 0.9053, 0.3633, 0.9309], ["Ga", 0.8369, 0.1299, 0.5453], ["Nb", 0.8522, 0.371, 0.8392], ["O", 0.1687, 0.5981, 0.6995], ["O", 0.1829, 0.2364, 0.562], ["O", 0.5333, 0.421, 0.7852], ["O", 0.5448, 0.5493, 0.4404], ["O", 0.3782, 0.0538, 0.6153], ["O", 0.2796, 0.9523, 0.7588], ["O", 0.6622, 0.1185, 0.4233], ["O", 0.5446, 0.6795, 0.5968], ["O", 0.5033, 0.846, 0.8797], ["Nb", 0.3069, 0.5518, 0.6877], ["O", 0.0946, 0.1162, 0.9901], ["O", 0.5565, 0.2244, 0.6217], ["O", 0.3847, 0.4357, 0.7188], ["O", 0.8942, 0.469, 0.8014], ["O", 0.5527, 0.0351, 0.6914], ["O", 0.4473, 0.8408, 0.7301], ["Nb", 0.501, 0.0956, 0.6425], ["O", 0.7812, 0.3224, 0.9656], ["O", 0.4094, 0.5304, 0.9218], ["O", 0.3795, 0.5067, 0.579], ["O", 0.899, 0.5988, 0.866], ["O", 0.4811, 0.9972, 0.4537], ["O", 0.0103, 0.688, 0.9631], ["Nb", 0.6329, 0.6094, 0.4781], ["Ga", 0.683, 0.6539, 0.5731], ["Nb", 0.4704, 0.3683, 0.6025], ["O", 0.3928, 0.1865, 0.6765], ["O", 0.8708, 0.376, 0.5048], ["Nb", 0.2605, 0.2637, 0.6681], ["O", 0.2568, 0.4266, 0.6602], ["Nb", 0.2826, 0.1229, 0.8939], ["O", 0.2061, 0.2358, 0.8518], ["Nb", 0.7768, 0.0584, 0.4556], ["Nb", 0.7677, 0.0928, 0.8516], ["O", 0.0639, 0.2423, 0.7865], ["O", 0.7276, 0.6739, 0.7845], ["Nb", 0.221, 0.9866, 0.4572], ["O", 0.8594, 0.3788, 0.4176], ["Ga", 0.2524, 0.1397, 0.5978], ["O", 0.9389, 0.6417, 0.7151], ["O", 0.1648, 0.2452, 0.919], ["O", 0.3767, 0.2462, 0.9038], ["Nb", 0.3172, 0.0674, 0.7951], ["O", 0.8112, 0.9826, 0.8863], ["O", 0.1582, 0.7514, 0.7491], ["O", 0.8532, 0.8637, 0.9856], ["O", 0.2182, 0.5676, 0.9557]]}, "definitions": "The barrier for holes is the channel's valence edge less the insulator's, and that for electrons is the insulator's conduction edge less the channel's. By our own rule, the glass's valence edge passes over one filled level for every 20 anions, which in oxides usually puts it 0.2 to 0.7 eV under the highest, and with nitrogen can put it further. Its conduction edge passes over up to as many empty levels that are spread over fewer than ten atoms.", "run_times": ["r²SCAN and HSE06 on the channel's crystal in our DFT code (8 atoms): 279 s on 16 vCPUs (AMD EPYC).", "melt, quench and vibrations of the glass with PET-MAD, 6 runs (102 atoms): 2,081 to 2,597 s each on 4 vCPUs (AMD EPYC).", "r²SCAN relaxation of the glass in our DFT code, 6 runs (102 atoms): 242 to 1,016 s each on 16 vCPUs (AMD EPYC, Intel Xeon).", "levels of the glass in our DFT code, once with HSE06 and twice with dielectric-dependent PBE0, 6 runs (102 atoms): 358 to 429 s each on 16 vCPUs (AMD EPYC).", "melt and quench of the insulator on the channel with PET-MAD, 10 runs (236 atoms): 868 to 1,286 s each on 16 vCPUs (AMD EPYC).", "r²SCAN relaxation of the stack in our DFT code, 10 runs (236 atoms): 397 to 866 s each on 16 vCPUs (AMD EPYC, Intel Xeon)."]}